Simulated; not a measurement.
{"formula": "CdGeO3", "space_group": "R-3", "property": "surface energy and band edges", "of": {"face": "(0 1 -1 2)", "termination": "O, with CdO at 0.41 Å beneath it as cut"}, "method": {"name": "r²SCAN on a slab, with HSE06 for the band edges that are marked so", "program": "dft", "known_error": "In our tests on ten faces, ionisation energies were on average 0.4 eV off in HSE06 and 0.8 in r²SCAN, and up to 1.1 and 1.7 too low (MgO), and seven faces' affinities 0.3 and 0.4 eV off on average, and up to 0.9 and 1.2; the surface energy is untested."}, "notes": ["The band edges are the crystal's own, and leave out the face's states in the gap.", "The cut breaks 6.7 Cd–O (2.20 Å) and 6.7 Ge–O (1.89 Å) bonds per nm², for the two new faces together.", "The slab is bare and stoichiometric. A learned potential (PET-OMat) chose its cut and starting positions, from which r²SCAN relaxed it, with its middle held. A reconstruction may have been missed.", "The remaining notes are on the crystal's structure and ground state.", "The measured crystal that matches it was made under high pressure, and may be only metastable at normal pressure.", "A real form can lie above another if it is made at high pressure or temperature. DFT can also misrank two forms, as r²SCAN puts rutile above anatase, and hcp Co above bcc.", "The gap of an oxide of Zn, Cd, In or tetravalent Sn in r²SCAN is often half the real one."], "caution": "The crystal's structure or ground state is in some doubt; see the notes after the results.", "structure": {"cell": {"a": 5.111, "c": 15.016}, "sites": [["Cd", "6c", 0, 0, 0.1336], ["Ge", "6c", 0, 0, 0.3405], ["O", "18f", 0.0103, 0.3933, 0.929]], "relaxed_in": "r²SCAN", "starting_structure": "a measured one from the Crystallography Open Database", "slab": {"atoms": 50, "thickness_A": 19.1, "surface_cell": {"a": 5.11, "b": 5.81, "gamma": 90.0}}}, "values": {"surface_energy_J_per_m2": 1.08, "ionisation_energy_eV": 7.01, "electron_affinity_eV": 4.7, "ionisation_energy_hse06_eV": 7.7, "electron_affinity_hse06_eV": 4.34, "gap_at_face_eV": 1.93, "filled_surface_states_above_valence_top_eV": 0.38, "tensile_surface_stress_averaged_over_directions_N_per_m": 1.7, "outer_atoms_move_out_from_slab_middle_A": {"O": 0.0}}, "ground_state": {"method": "r²SCAN", "program": "dft", "energy_above_hull_meV_per_atom": 12, "magnetic_order": "none"}, "notes_on_the_results": {"notes": ["The remaining notes are on the crystal's structure and ground state.", "Another structure of this formula, one from the Materials Project in space group I4_1/a, lies 7 meV per atom below the crystal."]}, "run_times": {"this_property": ["The learned potential PET-OMat, first guess at the structure, which DFT may not use (10 atoms): 11 s on 4 vCPUs (AMD EPYC).", "The learned potential PET-OMat, screening and relaxations of candidate slabs, 3 runs (at most 128 atoms): from 34 s (1 face) to 7.8 min (14 faces) on 16 vCPUs (AMD EPYC), summing to 10 min.", "r²SCAN relaxation in a fixed cell (30 atoms, 16 k-points, cell with vacuum, 4 steps): 31 s on 4 vCPUs (Intel Xeon Platinum 8488C).", "r²SCAN relaxation in a fixed cell, 4 runs (cell with vacuum): from 10 s (40 atoms, 16 k-points, 2 steps) to 73 s (50 atoms, 12 k-points, 4 steps) on 16 vCPUs (Intel Xeon), summing to 2.4 min.", "r²SCAN relaxation in a fixed cell (30 atoms, 12 k-points, cell with vacuum, 7 steps): 4 s on one H100 GPU.", "r²SCAN single point, 9 runs: from 10 s (10 atoms, 112 k-points) to 50 s (30 atoms, 16 k-points, cell with vacuum) on 4 vCPUs, summing to 3.1 min.", "r²SCAN single point, 3 runs (16 k-points, cell with vacuum): from 21 s (30 atoms) to 24 s (50 atoms) on 16 vCPUs, summing to 66 s.", "r²SCAN single point with band energies, 3 runs (16 k-points, cell with vacuum): from 16 s (40 atoms, bands at 14 k-points) to 1.7 min (50 atoms, bands at 38 k-points) on 16 vCPUs (Intel Xeon), summing to 3.0 min.", "r²SCAN single point with band energies, 2 runs (10 atoms, bands at 1 k-point): 5 s (4×4×4 k-mesh) and 6 s (98 k-points) on 4 vCPUs (Intel Xeon).", "HSE06 single point with band energies (10 atoms, 98 k-points, bands at 2 k-points): 16 s on 16 vCPUs (Intel Xeon).", "HSE06 single point, 3 runs (30 atoms, 9 k-points, cell with vacuum): 58 to 75 s each on 16 vCPUs (Intel Xeon), summing to 3.4 min.", "Together these used 5.7 vCPU-hours and 4 s of an H100.", "These runs were for 3 cuts of its faces together."]}}